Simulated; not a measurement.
{"formula": "NaMn2Te4", "space_group": "R-3m", "property": "magnetic ground state among collinear orders", "method": {"name": "r²SCAN+rVV10", "program": "dft", "known_error": "On metals of V to Ni other than oxides and halides in our tests, it told rightly whether a magnet has a net moment or is an antiferromagnet in 82 of 96, made strong magnets' net moments 14% too large on average, and gave moments to 13 of 22 that have no magnetic order. Its competing phases and elements may have used any of our builds. Put on one zero, their energies agreed within 0.13 meV per atom in nine of ten, but about one magnetic run in fifty ended in another state."}, "notes": ["The moments are spins alone, and a site's is that within a sphere whose radius is about 0.4 of its atom's shortest bond.", "A label such as Te1 counts that element's sites, in the structure's order.", "The values with spin–orbit coupling rest on a further run, with no atom moved and the spins started along c. All the others leave it out.", "The polarisation is averaged over about 0.1 eV.", "Moments that are too large can reverse the polarisation's sign, as they do in iron.", "In our tests, without rVV10, r²SCAN made most magnetic metals' net moments too large, a few by over half. A weak moment can be several times too large, and even a large one may not be real."], "caution": "Some of these results are doubtful; see the notes after them.", "structure": {"cell": {"a": 4.016, "c": 39.355}, "sites": [["Na", "3a", 0, 0, 0], ["Mn", "6c", 0, 0, 0.4275], ["Te", "6c", 0, 0, 0.1327], ["Te", "6c", 0, 0, 0.278]], "relaxed_in": "r²SCAN+rVV10", "starting_structure": "a calculated one from the Alexandria database"}, "values": {"magnetic_order": "ferromagnetic", "kind_of_order_is_decided_in_this_method": true, "net_moment_μB_per_formula_unit": 7.09, "magnetisation_T": 0.45, "site_moments_μB": {"Mn": 3.95, "Te1": -0.27, "Te2": -0.1}, "spin_polarisation_at_fermi_level_percent": 68, "with_spin_orbit": {"sizes_of_spin_moments_μB": {"Mn": 3.96, "Te": {"from": 0.09, "to": 0.27}}, "net_spin_moment_μB_per_formula_unit": 7.16}, "without_it_on_the_same_k_points": {"sizes_of_spin_moments_μB": {"Mn": 3.95, "Te": {"from": 0.1, "to": 0.29}}, "net_spin_moment_μB_per_formula_unit": 7.02}, "list_of_orders": [{"order": "parallel spins", "energy_meV_per_magnetic_atom": 0}, {"order": "spins opposed in none of the Mn–Mn pairs at 4.01 Å, none at 5.73 Å and all at 7.77 Å", "energy_meV_per_magnetic_atom": 6.2}, {"order": "spins opposed in 2/3 of the Mn–Mn pairs at 4.01 Å, all at 5.73 Å and 2/3 at 7.77 Å", "energy_meV_per_magnetic_atom": 113}, {"order": "spins opposed in 2/3 of the Mn–Mn pairs at 4.01 Å, all at 5.73 Å and 1/3 at 7.77 Å", "energy_meV_per_magnetic_atom": 116}]}, "ground_state": {"method": "r²SCAN+rVV10", "program": "dft", "energy_above_hull_meV_per_atom": 21}, "notes_on_the_results": {"notes": ["By their coarse meshes of k-points, the list's energies can be several meV off.", "This is the lowest state found from 11 collinear starts. The list's distances and energies, per Mn, are from rougher runs with fewer k-points, on the structure relaxed from parallel spins. With the two compared states relaxed and with the full k-points, the best other state lies 4.0 meV per Mn higher. The list leaves out further states, from +129 up."]}}